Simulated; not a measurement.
{"formula": "VMoRhIr", "space_group": "Pmmm", "property": "Bader charges", "method": {"name": "r²SCAN, with Bader's analysis of the density", "program": "our DFT code", "known_error": "In our tests on over 100 crystals, our DFT code's and VASP's mean charges of an element differed by 0.01 e in the median, and by about 0.3 e at most, in perchlorates, where our DFT code's match a calculation with all the electrons."}, "notes": ["A Bader charge is not an oxidation state: in a salt it's usually smaller, and in an alloy it also counts how the atoms share the space.", "Our own script averages the atoms' charges, and gives any maximum of the density on a bond between two like atoms of a non-metal or metalloid to those atoms.", "Electrons between the atoms, as in an electride, count as an atom's unless the density has a maximum there.", "The values leave out spin–orbit coupling."], "structure": {"cell": {"a": 3.796, "b": 3.85, "c": 3.854}, "sites": [["V", "1a", 0, 0, 0], ["Mo", "1g", 0, 0.5, 0.5], ["Rh", "1f", 0.5, 0.5, 0], ["Ir", "1d", 0.5, 0, 0.5]], "relaxed_in": "r²SCAN", "starting_structure": "a calculated one from the Alexandria database"}, "values": {"mean_charges_e": {"V": 1.14, "Mo": 0.67, "Rh": -0.69, "Ir": -1.12}, "mean_basin_volumes_Å3": {"V": 9.3, "Mo": 13.4, "Rh": 15.5, "Ir": 18.0}}, "ground_state": {"method": "r²SCAN", "program": "our DFT code", "energy_above_hull_meV_per_atom": 43, "magnetic_order": "none"}, "run_times": {"this_property": ["Our DFT code, r²SCAN single point with Bader charges (4 atoms, 3,456 k-points): 34 s on 4 vCPUs (AMD EPYC)."]}}